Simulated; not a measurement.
{"formula": "PtAg5Zn6", "space_group": "Immm", "property": "electric field gradients and quadrupole couplings", "method": {"name": "r²SCAN", "program": "dft", "known_error": "These runs use's own PAW data, which differ from the ground state's."}, "notes": ["The gradients are for atoms at rest. Vzz is the tensor's principal value of largest size. A coupling is the size of eQVzz/h, for the isotope's tabulated quadrupole moment Q (Stone, IAEA, INDC(NDS)-0833, 2021). A site's number counts its element's sites in the structure's order.", "Spin–orbit coupling is left out, which can move the gradients at and beside Pt. In our tests it moved some heavy elements' by next to nothing, and Bi's in Bi₂Se₃ by over half.", "We haven't compared a gradient at Pt with measurement, so the known error doesn't cover it."], "caution": "Some of these results are doubtful; see the notes after them.", "structure": {"cell": {"a": 4.42, "b": 6.249, "c": 13.303}, "sites": [["Pt", "2a", 0, 0, 0], ["Ag", "2d", 0.5, 0, 0.5], ["Ag", "4i", 0, 0, 0.3355], ["Ag", "4j", 0.5, 0, 0.1785], ["Zn", "4h", 0, 0.2693, 0.5], ["Zn", "8l", 0, 0.2405, 0.1602]], "relaxed_in": "r²SCAN", "starting_structure": "a calculated one from the Alexandria database"}, "values": {"sites": {"Pt": {"Vzz_1e21_V_per_m2": 2.06, "asymmetry": 0.29, "Vzz_axis": "along a"}, "Ag1": {"Vzz_1e21_V_per_m2": -2.65, "asymmetry": 0.19}, "Ag2": {"Vzz_1e21_V_per_m2": null}, "Ag3": {"Vzz_1e21_V_per_m2": 0.62, "asymmetry": 0.04}, "Zn1": {"Vzz_1e21_V_per_m2": -3.23, "asymmetry": 0.88, "isotope": "67Zn", "quadrupole_coupling_size_MHz": 9.53, "highest_NQR_line_MHz": 2.57}, "Zn2": {"Vzz_1e21_V_per_m2": -3.01, "asymmetry": 0.01, "isotope": "67Zn", "quadrupole_coupling_size_MHz": 8.89, "highest_NQR_line_MHz": 2.67}}}, "ground_state": {"method": "r²SCAN", "program": "dft", "energy_above_hull_meV_per_atom": 34, "magnetic_order": "none"}, "notes_on_the_results": {"notes": ["In 10²¹ V/m², Vzz comes out as −0.79 (asymmetry 0.01) at Ag2. That isn't given as a value, since it changes much with the k-points.", "By Löwdin's projections in the DFT code, Pt's d orbitals hold 9.39 electrons, and dxy + dx²−y² − (dxz + dyz)/2 − dz² is −0.01, with z along the axis of Vzz. These counts move charge from anions to cations, so they compare only between sites with like neighbours, and to about 0.03 electron. A positive imbalance makes Vzz more positive, but uneven p orbitals, which aren't counted, often outweigh it.", "The gradient at Pt is what is left of large parts that cancel.", "At Ag1, Ag3, Zn1 and Zn2, a coarser mesh of k-points may change the gradient by up to a quarter, or by 0.04 × 10²¹ V/m² where it is small.", "Where the asymmetry is near 1, Vzz's sign and axis say little.", "The remaining notes are on the crystal's structure and ground state.", "The crystal's relaxation began in space group C2/m with 12 atoms in the primitive cell, and ended within 0.03 Å of the higher symmetry of space group Immm."]}, "run_times": {"this_property": ["r²SCAN single point with electric field gradients (12 atoms, 1,125 k-points): 20 s on 16 vCPUs (Intel Xeon).", "r²SCAN single point with electric field gradients on a coarser k-mesh as a check (12 atoms, 480 k-points): 72 s on 4 vCPUs (Intel Xeon).", "r²SCAN single point (12 atoms, 480 k-points): 22 s on 16 vCPUs (AMD EPYC).", "Together these used 16 vCPU-minutes."]}}